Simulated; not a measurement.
{"formula": "LiMg2RuH7", "space_group": "P6_3/mmc", "property": "point defect", "of": {"defect": "Li on Mg's site"}, "method": {"name": "DD-RSH-CAM supercell at one k-point, with the atoms held where r²SCAN left them after a search in PBEsol, and corrected for its size", "program": "VASP 6.6.1, with our DFT code for the band gap and the permittivities, and pydefect 0.10.1 for the correction"}, "notes": ["Charges from +3 to −1 were calculated, in a supercell of 88 atoms whose images lie 9.4 Å apart. There, at one mean-value k-point, away from Γ, VASP relaxed 16 defect structures with PBEsol, and then, with r²SCAN, the best at each charge that the defect held. A relaxation stops, often at its first step in the second functional, once it is predicted to gain under 4 meV more in the first or 8 meV in the second, and that gain is counted. One that runs out of steps may have up to 50 meV left. The size correction (after Kumagai and Oba) uses a static permittivity of 6 to 22 by axis.", "VASP then ran DD-RSH-CAM on six of the defect's structures and on the perfect cell, with the atoms held. Those are the states that were stable in r²SCAN or might become so, and the hybrid hasn't tested any other charge. The valence-band top is the perfect cell's highest level, moved by r²SCAN's step from its k-point to the true top, and the gap of 6.0 eV is DD-RSH-CAM's by our DFT code. DD-RSH-CAM's share of exact exchange falls from 100% at short range to 25% at long range, which is the inverse of the crystal's electronic permittivity, and is half way between at 0.4 Å. Where a band edge is made of d levels whose shell isn't full, DD-RSH-CAM's gap can be far too wide: by 1 to 3 eV in the monoxides from MnO to NiO (Liu et al., 2020, J. Phys.: Condens. Matter 32, 015502). In our tests it is 0.7 eV too wide in TiO₂, whose shell is empty, and in LiCoO₂, whose cobalt has no moment, it is 6.5 eV where HSE06 gives 4.2.", "This Li has no valence electron left to give once the defect's charge is −1, so at +1 and +3 the further holes are on the host's atoms. Only the nearest neighbours are listed, so longer bonds may be left out.", "The remaining notes are on the crystal's structure and ground state.", "The gap in r²SCAN is typically 20 to 30% too narrow, by our tests."], "structure": {"cell": {"a": 4.676, "c": 10.605}, "sites": [["Li", "2b", 0, 0, 0.25], ["Mg", "4f", "1/3", "2/3", 0.0755], ["Ru", "2a", 0, 0, 0], ["H", "2c", "1/3", "2/3", 0.25], ["H", "12k", 0.1658, 0.3316, 0.5951]], "relaxed_in": "r²SCAN", "starting_structure": "a measured one, of the deuterated compound, from the Crystallography Open Database"}, "values": {"host_band_gap_eV": 6.05, "stable_charges": [3, 1, -1], "transition_levels": [{"charges": "+3/+1", "above_valence_band_eV": 2.66, "below_conduction_band_eV": 3.38}, {"charges": "+1/-1", "above_valence_band_eV": 3.28, "below_conduction_band_eV": 2.77}]}, "ground_state": {"method": "r²SCAN", "program": "our DFT code", "energy_above_hull_meV_per_atom": 0, "magnetic_order": "none"}, "notes_on_the_results": {"notes": ["As the Fermi level rises through the gap, the defect's charge goes from +3 to +1, then −1. (+3/+1) lies 2.66 eV above the valence-band top and 3.38 eV below the conduction-band bottom. It takes more than one electron at once (negative U), and there the charge +2 lies 0.47 eV higher. (+1/−1) lies 3.28 eV above the valence-band top and 2.77 eV below the conduction-band bottom. It takes more than one electron at once (negative U), and there the charge 0 lies 1.50 eV higher.", "Counting from the valence-band top, the study from r²SCAN's energies, in HSE06's gap of 4.5 eV, has (+3/+1) at 1.78 eV; (+1/−1) at 2.45 eV. That puts (+3/+1) 2.76 eV and (+1/−1) 2.09 eV below HSE06's conduction-band bottom.", "At a charge of −1, it has 4 H at 1.86 to 2.26 Å, where Mg had 4 H at 1.85 to 2.26 Å. At a charge of +1, it has 8 H at 1.99 to 2.32 Å, where Mg had 5 H at 1.85 to 2.35 Å, and lies 0.4 Å off the site, and one H atom has moved 2.1 Å off its site. At a charge of +3, it has 6 H at 1.98 to 2.20 Å, where Mg had 2 H at 1.85 to 2.35 Å (of which 1 H is now 3.69 Å away), and lies 0.5 Å off the site, and one H atom has moved 2.1 Å away from the defect's site."], "on_the_method": {"known_error": "This sort of defect wasn't checked systematically, but donors' levels deeper than 0.1 eV were 0.4 eV from measured ones on average, and anion vacancies' 0.2 eV."}}, "run_times": {"this_property": ["Our DFT code, r²SCAN DFPT permittivity and Born charges with their ground state (22 atoms, 75 k-points, further k-points of its own for the field's response): 11 s on 16 vCPUs (AMD EPYC).", "Our DFT code, RPA@r²SCAN dielectric matrix at one q-point with its ground state (22 atoms, 4 k-points, 838 empty bands, 150 eV screening cutoff): 17 s on 16 vCPUs (Intel Xeon).", "Our DFT code, DD-RSH-CAM single point (22 atoms, 32 k-points): 37 s on 16 vCPUs (Intel Xeon).", "Our DFT code, DD-RSH-CAM's screened stand-in single point with band energies (22 atoms, 32 k-points, bands at 1 k-point): 37 s on 16 vCPUs (Intel Xeon).", "Our DFT code, r²SCAN single point (22 atoms, 75 k-points): 7 s on 4 vCPUs (Intel Xeon).", "Our DFT code, HSE06 single point with band energies (22 atoms, 32 k-points, bands at 1 k-point): 15 s on 16 vCPUs (Intel Xeon).", "Our DFT code, r²SCAN single point with band energies (22 atoms, 108 k-points, bands at 4 k-points): 9 s on 4 vCPUs (Intel Xeon).", "Our DFT code, r²SCAN DFPT Γ-point phonons, permittivity and Born charges with their ground state (22 atoms, 75 k-points, further k-points of its own for the field's response): 27 s on 16 vCPUs (AMD EPYC).", "pydefect, finite-size charge corrections, 25 runs: 2 to 5 s each on 4 vCPUs, summing to 77 s.", "Its runs, timed or not, include those on the perfect crystal, and the semilocal search for the defect's structures."]}}